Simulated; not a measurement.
{"formula": "Cs2Fe2P3O8F7", "space_group": "Aea2", "property": "altermagnetism and spin splitting", "method": {"name": "r²SCAN+U (U = 2.5 eV on Fe)", "program": "dft", "known_error": "Its classing of a given order agreed with a second analysis for all 137 antiferromagnets in our tests, and r²SCAN overstated the largest splitting by 40% in the one metal that we set against photoemission (Yang et al., arXiv:2405.12575)."}, "notes": ["These values belong to the calculated collinear order, which may well not be the real one, and another order would have others.", "The remaining notes are on the crystal's structure and ground state.", "In our tests on oxides, the gap in r²SCAN with a U missed measured ones by 0.5 eV on average, and was about as often too wide as too narrow.", "r²SCAN+U can choose the wrong magnetic order, or give one to a crystal that really has none."], "caution": "Some of these results are doubtful; see the notes after them.", "values": {"is_altermagnet": true, "largest_spin_moment_within_a_sphere_μB": 4.0, "wave_type": "d", "mean_splitting_in_the_top_1_eV_of_filled_states_eV": 0.003, "mean_splitting_in_the_bottom_1_eV_of_empty_states_eV": 0.002, "largest_splitting_in_those_filled_states_eV": 0.026, "is_clearly_below_other_sorts_of_order": false, "best_other_order_less_best_altermagnet_meV_per_magnetic_atom": -0.1}, "structure": {"cell": {"a": 11.786, "b": 8.37, "c": 14.15}, "sites": [["Cs", "8b", 0.161, 0.1309, 0], ["Fe", "8b", 0.0653, 0.2856, 0.3115], ["P", "4a", 0, 0, 0.626], ["P", "8b", 0.1704, 0.421, 0.7686], ["O", "8b", 0.0191, 0.3468, 0.1755], ["O", "8b", 0.0892, 0.3146, 0.822], ["O", "8b", 0.1316, 0.0918, 0.2559], ["O", "8b", 0.2098, 0.4103, 0.3049], ["F", "4a", 0, 0, 0.8483], ["F", "8b", 0.0907, 0.2601, 0.441], ["F", "8b", 0.0994, 0.0178, 0.5551], ["F", "8b", 0.1758, 0.356, 0.6637]], "relaxed_in": "r²SCAN+U (U = 2.5 eV on Fe)", "starting_structure": "a calculated one from the Materials Project"}, "ground_state": {"method": "r²SCAN+U", "program": "dft", "energy_above_hull_meV_per_atom": 10, "magnetic_order": "antiferromagnetic"}, "notes_on_the_results": {"notes": ["In the calculated order, spins are opposed in all of the Fe–Fe pairs at 3.91 Å and in all at 5.02 Å. The real crystal's pattern can be another.", "It is an altermagnet, of d-wave type. No translation or inversion takes one spin's atoms to the other's, but a twofold rotation does. So the two spins' bands are split, with a sign that changes across two surfaces through Γ. Of the orders that were searched, the best that isn't an altermagnet lies within 0.5 meV per Fe of it, which is too close to rank. That compares the best order of each sort on the structure and k-points of the search's rougher runs, and so leaves out what each gains by relaxing. An order that alternates from cell to cell is no altermagnet. For each of the 5 distinct ways to double the cell, the one that is most like this order was also run, with no atom moved from this order's own relaxed structure. The lowest of those, which alternates across the (100) planes, lies within 0.5 meV per Fe of it, which is too close to rank. The energy that is given for the best other order counts the lowest of the doubled cells too.", "The splittings leave out spin–orbit coupling, and are between each band and the same band of the other spin at its k-point. A mean splitting is over a mesh of 251 k-points that is skewed to keep off the planes where symmetry allows no splitting. The largest splitting found in the top 1 eV of the filled states is 0.026 eV, between −0.94 and −0.91 eV from the valence top, at a point near k = (0, 0.25, 0.5). Bands are paired in order of energy, which understates a splitting where they cross. Here k is in the reciprocal axes of the conventional cell."]}, "run_times": {"this_property": ["r²SCAN+U single point with band energies (44 atoms, 60 k-points, bands at 125 k-points, spin-polarised): 5.9 min on 16 vCPUs (Intel Xeon).", "r²SCAN+U single point, 6 runs (spin-polarised): from 46 s (44 atoms, 32 k-points) to 79 s (88 atoms, 16 k-points) on 16 vCPUs, summing to 6.0 min.", "Together these used 3.2 vCPU-hours."]}}